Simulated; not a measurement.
{"formula": "Y3ScZn2", "space_group": "Pmc2_1", "property": "orbital make-up of the electronic states", "method": {"name": "r²SCAN, with Löwdin's projections of the states", "program": "our DFT code", "known_error": "In our tests on 61 crystals, our DFT code and VASP agreed within 0.05 eV on a centre and 1 point on a share nine times in ten, but another choice of orbitals often changes a share by 10 to 60% of itself, and typically moves a centre by 0.1 eV, or by 0.3 for an early metal's d and 0.7 for a metal's p."}, "notes": ["Our DFT code projects the states on free atoms' orbitals, made orthogonal by Löwdin's method, and our own script averages over energy, so counts and shares are approximate.", "A shell's centre is the mean energy of the middle 80% of its filled states, over all its element's atoms, and its marks are the means around their 10% and 90% points. Its count includes its share of the bonds, so a formally empty shell has one too.", "In our tests against measurement (in arXiv:1505.05245 and arXiv:2007.11150), r²SCAN put the d states of Zn and Cd 1.6 to 3.2 eV too high.", "Energies are from the Fermi level, and states are counted down to −17 eV. A shell may have gaps between its marks, so its centre is a mean and needn't be a level. Weight in a distant band can pull a mark far out, and the centre too.", "Densities of states are of both spins, and are converged to about 5%, except beside narrow peaks and in dips. Those at the Fermi level are averaged over about 0.1 eV, so beside a steep edge they take in its tail.", "The rest of the states lies in shells that aren't named, such as most elements' outer s, or in no orbital, as between the atoms. Most metals' empty p shells aren't projected on, so their neighbours' counts and shares take in part of that weight.", "The d shells of Y and Sc are wide enough to take in part of the neighbours' states, so their weight in the filled states and at the Fermi level can be too high."], "structure": {"cell": {"a": 5.01, "b": 8.972, "c": 6.528}, "sites": [["Y", "2a", 0, 0.0548, 0], ["Y", "2a", 0, 0.3395, 0.3344], ["Y", "2b", 0.5, 0.1821, 0.6793], ["Sc", "2b", 0.5, 0.4426, 0.0265], ["Zn", "2a", 0, 0.3457, 0.7937], ["Zn", "2b", 0.5, 0.1556, 0.229]], "relaxed_in": "r²SCAN", "starting_structure": "a calculated one from the Alexandria database"}, "values": {"filled_shells": {"Y 4d": {"electrons_per_atom": 2.4, "centre_eV": -1.39, "lower_mark_eV": -3.9, "upper_mark_eV": -0.4}, "Sc 3d": {"electrons_per_atom": 1.8, "centre_eV": -1.05, "lower_mark_eV": -3.2, "upper_mark_eV": -0.3}, "Zn 3d": {"electrons_per_atom": 9.9, "centre_eV": -7.13, "lower_mark_eV": -7.2, "upper_mark_eV": -7.1}}, "states_at_the_fermi_level_per_eV_per_atom": 0.32, "mean_states_per_eV_per_atom_in_ranges_from_the_fermi_level": {"−1.5 to 0 eV": 0.89, "−0.3 to 0 eV": 0.49, "0 to 0.3 eV": 0.54, "0 to 1.5 eV": 1.07}, "shares_at_the_fermi_level_percent": {"Y 4d": 58, "Sc 3d": 21, "Zn 3d": 1, "the rest": 19}, "states_at_the_fermi_level_per_eV_per_atom_of_its_element": {"Y 4d": 0.37, "Sc 3d": 0.41, "Zn 3d": 0.009}}, "ground_state": {"method": "r²SCAN", "program": "our DFT code", "energy_above_hull_meV_per_atom": 14, "magnetic_order": "none"}, "notes_on_the_results": {"notes": ["Within 1.5 eV of the Fermi level the density of states, per eV and atom and averaged over about 0.1 eV, is highest (1.48) at +0.80 eV. Within 1.5 eV of the Fermi level it is lowest (0.32) at the Fermi level."]}, "run_times": {"this_property": ["Our DFT code, r²SCAN single point with density of states (12 atoms, 168 k-points, 1,040-point k-mesh for the density of states): 61 s on 16 vCPUs (AMD EPYC)."]}}